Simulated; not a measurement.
{"formula": "HoMn6Sn6", "space_group": "P6/mmm", "property": "Raman spectrum", "method": {"name": "harmonic modes at Γ, from force constants by displacements in r²SCAN", "program": "Our DFT code, with our own scripts for the modes and their symmetries", "known_error": "In our tests on 8 metals, half of 23 measured Raman lines were met within 2.1%, but three were 13 to 15% off."}, "notes": ["The lines' areas aren't calculated.", "The magnetic order has less symmetry than the atoms, and the modes are averaged over its domains, so any splitting that it causes is left out.", "Scattering by magnons is left out.", "The k-points can move a metal's low modes far: in our tests a denser mesh raised one by half in one metal, and made a large imaginary one real in another.", "Our tests of these vibrations against measurement had no crystal with a partly filled 4f shell in the core.", "The values leave out spin–orbit coupling.", "The remaining notes are on the crystal's structure and ground state.", "Ho is calculated as trivalent, with its 4f electrons held in the core, so their moment and levels are left out. Its PAW file is pslibrary's, regenerated with an added f projector that was set by agreement with VASP.", "The ground state's values with spin–orbit coupling are our DFT code's without it, plus the changes that VASP finds in r²SCAN, since our DFT code can't add it with our PAW files that hold 4f electrons in the core.", "r²SCAN can give a metal moments that are too large, or that the real one lacks, and can choose the wrong order.", "r²SCAN's large moments on Mn made several metals' volumes over 5% too large in our tests."], "caution": "Some of these results are doubtful; see the notes after them.", "structure": {"cell": {"a": 5.64, "c": 9.074}, "sites": [["Ho", "1a", 0, 0, 0], ["Mn", "6i", 0.5, 0, 0.2469], ["Sn", "2c", "1/3", "2/3", 0], ["Sn", "2d", "1/3", "2/3", 0.5], ["Sn", "2e", 0, 0, 0.338]], "relaxed_in": "r²SCAN", "starting_structure": "a calculated one from the Materials Project"}, "values": {"lines_allowed_by_symmetry": 8, "strongest_line_cm-1": null, "strongest_line_percent_of_area": null, "strongest_line_efficiency_1e-9_per_cm_per_sr": null, "total_efficiency_1e-9_per_cm_per_sr": null, "lines": [{"frequency_cm-1": 80, "symmetry": "E1g", "kinetic_energy_and_motion": "Sn 69%, Mn 31%"}, {"frequency_cm-1": 95, "symmetry": "E2g", "kinetic_energy_and_motion": "Sn 83%, Mn 17%"}, {"frequency_cm-1": 120, "symmetry": "E2g", "kinetic_energy_and_motion": "Sn 97%"}, {"frequency_cm-1": 143, "symmetry": "E1g", "kinetic_energy_and_motion": "Mn 73%, Sn 27%"}, {"frequency_cm-1": 158, "symmetry": "A1g", "kinetic_energy_and_motion": "Sn 97%"}, {"frequency_cm-1": 189, "symmetry": "A1g", "kinetic_energy_and_motion": "Mn 97%"}, {"frequency_cm-1": 191, "symmetry": "E1g", "kinetic_energy_and_motion": "Mn 97%"}, {"frequency_cm-1": 211, "symmetry": "E2g", "kinetic_energy_and_motion": "Mn 81%, Sn 19%"}], "optical_modes_by_where_symmetry_allows_them": {"Raman": "2A1g + 3E1g + 3E2g", "infrared": "4A2u + 5E1u", "neither Raman nor infrared": "3B1g + B1u + B2g + B2u + E2u"}}, "ground_state": {"method": "r²SCAN", "program": "our DFT code", "energy_above_hull_meV_per_atom": 2, "magnetic_order_without_4f_moments": "antiferromagnetic", "kind_of_order_is_decided_in_this_method": false}, "notes_on_the_results": {"notes": ["In r²SCAN the crystal has no gap, so any laser would be in resonance.", "A separate calculation of its harmonic spectrum, by frozen waves, found no imaginary mode at its own wavevectors.", "The remaining notes are on the crystal's structure and ground state.", "The magnetic order is undecided, since the lowest states are too close to rank with confidence.", "In its magnetic order, a distortion strains the crystal by up to 0.5% and shifts atoms by up to 0.03 Å, which is averaged out in the structure that is given."]}, "run_times": {"this_property": ["Our DFT code, r²SCAN finite-difference Γ-point phonons with their ground state (26 atoms, 200 k-points, spin-polarised): 3.4 h on 32 vCPUs (Intel Xeon)."]}}